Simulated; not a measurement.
{"formula": "InCl2", "space_group": "Pnna", "property": "lattice thermal conductivity", "of": {"temperature_K": 600}, "method": {"name": "the phonons' Boltzmann equation by relaxation times, with three-phonon and isotope scattering, and wave-like tunnelling between branches, on forces from r²SCAN+rVV10", "program": "The DFT code and phono3py 4.13, with our own scripts for the force constants", "known_error": "In our tests near 300 K, some in PBEsol, crystals that were too anharmonic for this method or had imaginary modes came out at 0.3 to 4 times the measured value."}, "notes": ["An element's sites are numbered in the order in which the structure lists them.", "Wavevectors q are in the reciprocal axes of the conventional cell.", "The remaining notes are on the crystal's structure and ground state.", "The gap of a halide in r²SCAN+rVV10 is typically 25 to 35% too narrow, by our tests."], "caution": "Some of these results are doubtful; see the notes after them.", "values": {"conductivity_W_per_m_K": null}, "structure": {"cell": {"a": 7.658, "b": 9.663, "c": 9.77}, "sites": [["In", "4c", 0.25, 0, 0.1863], ["In", "4d", 0.6879, 0.25, 0.25], ["Cl", "8e", 0.002, 0.0525, 0.323], ["Cl", "8e", 0.1525, 0.688, 0.4517]], "relaxed_in": "r²SCAN+rVV10", "starting_structure": "a calculated one from the Materials Project"}, "ground_state": {"method": "r²SCAN+rVV10", "program": "dft", "energy_above_hull_meV_per_atom": 54, "magnetic_order": "none"}, "notes_on_the_results": {"notes": ["The conductivity isn't settled, since the fitted force constants give imaginary phonons, among them one of 4i cm⁻¹ at q = (0, 0, 1/3) (in the Brillouin zone of Pnna), with 56% of its kinetic energy on In (34% on In1 and 22% on In2) and 44% on Cl (25% on Cl2 and 19% on Cl1), which may be the fit's error or a real instability.", "With the imaginary modes simply left out, phono3py gives 0.26 W/(m K) at 600 K, as a mean over directions, with principal values from 0.23 to 0.29. That is by relaxation times and tunnelling, and without four-phonon scattering. It may be far off, and counts as no value. In our test in DFT, five real crystals with modes of up to 110i cm⁻¹ came out at 0.3 to 1.9 times their measured conductivities.", "In its harmonic spectrum, by frozen waves, a mode at Γ or on the zone's boundary is too soft, beside the calculation's noise, to be sure of its frequency or that it's real.", "The remaining notes are on the crystal's structure and ground state.", "Another structure of this formula, one built by analogy with a form of TlCl₂, in space group I4_1/a, lies 9 meV per atom below the crystal."]}, "run_times": {"this_property": ["Drawing of randomly displaced supercells: 1 s on 4 vCPUs (AMD EPYC).", "r²SCAN+rVV10 single point, 62 runs: from 7 s (96 atoms, 1 k-point) to 62 s (120 atoms, 4 k-points) on 16 vCPUs (Intel Xeon), summing to 19 min.", "r²SCAN DFPT permittivity and Born charges with their ground state (24 atoms, 24 k-points, further k-points of its own for the field's response): 34 s on 16 vCPUs (Intel Xeon).", "phono3py, harmonic phonons, after a fit of force constants to given forces (24 atoms, 245 q-points): 85 s on 16 vCPUs (Intel Xeon).", "phono3py, phonon Boltzmann transport by relaxation times with three-phonon scattering, after a fit of force constants to given forces (24 atoms, 245 q-points): 3.2 min on 16 vCPUs (Intel Xeon).", "Together these used 6.4 vCPU-hours."]}}